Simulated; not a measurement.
{"material": "amorphous SiO₂/largely crystalline HfO₂ with an oxide layer of 50% Rb and 50% Sr, at 10.9×10¹⁴ cations/cm²", "family": "thinner and thicker dipole layers between amorphous silica and largely crystalline hafnia", "design": {"dopant": "Rb", "codopant": "Sr", "share": 50, "cations": 12}, "added_cations_1e14_per_cm2": {"Rb": 5.44, "Sr": 5.44}, "method": "Learned potentials made this structure. NEP89 quenched the two films, and PET-MAD relaxed them, and then, with every mass set to 25 u, melted the middle of the stack at 5000 K, held it at 3200 K for 4.5 ps, cooled it to 1400 K in 9 ps and then to 100 K, and relaxed it. r²SCAN at 500 eV (PAW, Γ point, dipole correction) then relaxed it for up to 12 steps, towards 0.12 eV/Å. Atoms tagged 0 stayed where the potentials put them, and those tagged 2 moved as one body. The undoped stacks' and crystalline oxides' values were calculated beforehand in the DFT code, with the same PAW files. A threshold shift is the vacuum step of a blank, which is the same stack with a layer of HfO₂, less this stack's. The blank's layer has as many cations as this one. What HSE06 adds to the blank is taken from a blank with eight. No cell was tested for whether bonds still join the silica to the hafnia.", "check_against_measurements": "At this dose the method failed its check. With La, Al and Y, mean shifts from the blank were 0.37 V off, where predicting no shift gives 0.29, though the three came out in the measured order. From the stack with no layer, which wasn't the check's zero, they were 0.20 V off. The measured values were interpolated or scaled from other doses, and the other elements and quantities are unchecked at this one. No measured shift was compared for Rb. Measured with Sr alone, in other stacks: the most negative of five caps of unknown dose (Kirsch et al., Applied Physics Letters, 2008), whose shifts were 0.25 to 0.6 V in size (Sivasubramani et al., VLSI Symposium 2007).", "limits": "There is no silicon channel, gate metal or fixed charge, and the layer was put at the interface by hand. The potentials have no explicit long-range electrostatics. PET-MAD's energies favour large dipoles more than r²SCAN's do, so it probably exaggerates differences between layers. The slab's free faces can set its gap. The melt's height is fixed by an assumed volume for each oxide, which the added thickness mostly repeats.", "note": "This is one small glass. Its step scatters from glass to glass by 0.6 to 1.2 V, depending on the layer, so only the mean of many is a prediction. A state's shares are as the DFT code divides it among the atoms, and another division would give other shares.", "zero_of_the_shifts": "The blank only adds HfO₂ to HfO₂, which should shift nothing, yet its vacuum step lies 0.41 ± 0.05 V from that of the stack with no layer, for an unknown cause. So the zero of these shifts is unsure by about that much, and those from the blank were mostly more negative than the measured ones.", "threshold_shift_of_all_cells_V": {"mean": -2.36, "standard_error": 0.113, "cells": 120, "mean_from_the_stack_with_no_layer": -1.944}, "r2SCAN": {"vacuum_step_hafnia_less_silica_eV": 0.448, "slab_gap_eV": 3.538, "highest_filled_state_shares": {"O": 0.95, "Si": 0.0, "Hf": 0.04, "Sr": 0.01, "Rb": 0.01}, "lowest_empty_state_shares": {"O": 0.58, "Si": 0.13, "Hf": 0.01, "Sr": 0.07, "Rb": 0.21}, "threshold_shift_V": -2.726, "largest_force_left_eV_per_angstrom": 0.1, "dopants": {"Rb": {"effective_coordination_number": 6.23, "oxygen_bond_angstrom": 2.945, "share_of_its_oxygens_on_Si": 0.47, "share_of_its_oxygens_on_Hf": 0.59}, "Sr": {"effective_coordination_number": 5.1, "oxygen_bond_angstrom": 2.503, "share_of_its_oxygens_on_Si": 0.29, "share_of_its_oxygens_on_Hf": 0.83}}, "Si_O_Si_bridges": 44, "oxygens_on_one_Si": 8, "O_O_bonds": 0}, "structure_from_the_learned_potentials": {"cell_angstrom": [10.5, 10.5, 31.0], "elements": "O O O Si O O Si O O Si Si Si O O Si Si O Si O Si O Si Si Si O O Si O Si O O O Si Si O O Si O O Si O O Si O O O O O O O O O O Si O Si Si O O Si O O O O O O O O Si O O O O Hf Hf O O O O O O O O Hf Hf O O Hf O O O Hf O O O O Hf Hf O O O O Hf O Hf O O O Hf O Hf Hf O O O O O Hf Hf Hf O O O Hf Hf O O Hf O Hf O O O Hf O Hf O O O O Hf O Hf O Sr O Sr O Rb Sr Sr O Rb Rb O Rb O Rb O Sr O O O Sr Rb", "tags": "011011110011110001000010000011011101011110111101000011001110011110001010212112212221211212111111112222111222212212111221122122111222221121122211111111111111111111111", "positions_angstrom": [[9.99, 1.163, 5.561], [6.551, 1.065, 11.12], [4.173, 7.919, 13.869], [6.334, 0.602, 7.351], [10.136, 8.187, 9.513], [7.545, 5.411, 12.622], [8.279, 4.01, 12.12], [2.6, 0.172, 11.831], [8.33, 4.993, 8.053], [7.31, 4.896, 9.317], [10.369, 1.69, 9.425], [4.069, 8.865, 9.816], [8.418, 9.739, 10.879], [0.432, 2.832, 10.395], [10.016, 8.405, 7.941], [2.273, 7.023, 7.171], [2.165, 5.665, 6.273], [7.469, 6.756, 11.71], [5.89, 4.426, 8.637], [10.462, 2.546, 6.35], [2.137, 4.033, 8.342], [7.879, 7.685, 6.127], [3.657, 3.64, 11.862], [8.198, 4.75, 6.436], [9.816, 9.944, 7.441], [5.176, 10.099, 6.799], [4.969, 8.501, 7.021], [7.59, 0.715, 6.332], [4.949, 0.695, 11.377], [7.115, 6.319, 10.165], [8.616, 7.689, 7.565], [4.605, 10.394, 10.019], [0.719, 4.012, 11.39], [9.618, 8.64, 10.953], [2.608, 6.528, 8.696], [1.21, 5.336, 10.562], [9.007, 10.452, 6.116], [9.928, 4.364, 12.274], [3.62, 4.506, 10.451], [7.66, 0.469, 10.11], [4.307, 2.159, 11.708], [3.49, 7.952, 6.576], [4.977, 8.448, 12.609], [8.971, 7.411, 11.779], [8.809, 1.525, 9.772], [8.859, 8.332, 16.464], [8.546, 9.016, 5.364], [7.991, 2.848, 13.132], [6.987, 0.029, 8.716], [0.841, 7.789, 7.22], [8.214, 6.169, 5.594], [1.482, 3.083, 5.989], [4.283, 8.004, 11.19], [1.8, 4.83, 16.827], [6.249, 7.796, 6.283], [5.566, 3.624, 7.238], [2.446, 5.126, 9.493], [6.498, 7.831, 12.447], [0.718, 0.38, 9.776], [2.477, 4.132, 6.757], [10.492, 2.224, 7.933], [7.892, 3.929, 10.511], [5.117, 10.122, 12.652], [2.454, 9.032, 9.698], [4.315, 4.472, 13.03], [5.664, 2.043, 7.551], [4.088, 3.887, 6.61], [4.992, 8.235, 8.61], [1.643, 9.992, 10.792], [6.736, 4.058, 6.19], [2.011, 3.598, 12.323], [9.41, 3.754, 6.006], [3.624, 0.488, 23.622], [9.013, 0.607, 21.293], [2.211, 5.745, 24.107], [6.338, 0.641, 19.874], [2.405, 9.117, 22.067], [8.832, 2.246, 25.587], [8.834, 9.242, 25.588], [7.571, 5.471, 21.952], [1.096, 0.495, 23.822], [6.347, 3.996, 23.822], [0.774, 9.246, 25.634], [8.96, 4.145, 21.278], [10.128, 0.494, 25.214], [2.972, 9.157, 17.214], [4.876, 5.735, 21.702], [2.212, 9.245, 24.108], [5.761, 5.381, 17.91], [8.833, 5.746, 25.589], [0.526, 4.735, 17.874], [3.684, 3.986, 21.465], [9.377, 2.353, 20.304], [4.251, 1.882, 21.359], [5.217, 3.906, 20.009], [5.162, 2.524, 17.397], [3.86, 7.571, 21.467], [4.279, 4.066, 18.19], [8.875, 7.489, 23.63], [3.582, 9.243, 25.58], [8.876, 0.49, 23.631], [0.774, 2.246, 25.635], [1.641, 9.152, 18.607], [2.587, 0.329, 19.497], [1.559, 5.871, 19.623], [6.348, 0.497, 23.822], [3.622, 3.992, 23.624], [1.094, 3.995, 23.819], [4.875, 7.495, 25.209], [2.39, 5.772, 21.743], [7.464, 9.246, 24.115], [2.21, 2.246, 24.107], [7.553, 9.639, 21.924], [6.022, 2.245, 25.635], [7.79, 7.245, 19.847], [0.527, 7.42, 18.629], [2.657, 4.042, 19.674], [4.875, 0.494, 25.208], [10.128, 3.994, 25.213], [8.693, 9.915, 17.561], [2.014, 2.452, 22.032], [1.097, 7.494, 23.821], [6.349, 7.496, 23.824], [6.39, 5.704, 20.258], [4.875, 3.995, 25.208], [6.022, 5.745, 25.636], [2.907, 5.763, 17.674], [6.77, 8.937, 20.018], [8.68, 9.96, 19.635], [7.462, 2.246, 24.114], [3.58, 2.243, 25.578], [3.582, 5.746, 25.579], [0.775, 5.744, 25.634], [10.128, 7.494, 25.213], [2.649, 7.639, 19.859], [2.425, 0.549, 21.475], [3.624, 7.491, 23.623], [4.983, 9.4, 21.394], [0.435, 0.259, 21.128], [8.873, 3.993, 23.631], [7.463, 5.746, 24.116], [6.022, 9.247, 25.635], [5.77, 0.745, 21.73], [8.291, 1.128, 16.727], [0.918, 2.26, 18.909], [0.254, 10.308, 17.753], [4.627, 0.374, 18.136], [7.451, 2.049, 22.018], [10.146, 7.916, 21.434], [4.752, 7.483, 17.437], [2.676, 6.103, 13.4], [10.441, 5.234, 20.634], [3.062, 0.704, 14.37], [0.715, 8.232, 15.348], [6.547, 9.248, 18.011], [10.15, 2.981, 14.916], [2.537, 3.367, 16.878], [7.727, 0.146, 13.805], [0.478, 9.144, 11.695], [8.984, 6.343, 18.004], [1.466, 5.436, 15.375], [7.959, 4.517, 19.578], [5.272, 7.44, 19.867], [7.303, 2.467, 18.606], [6.165, 4.049, 14.907]]}, "structure_after_r2SCAN": {"cell_angstrom": [10.5, 10.5, 31.0], "elements": "O O O Si O O Si O O Si Si Si O O Si Si O Si O Si O Si Si Si O O Si O Si O O O Si Si O O Si O O Si O O Si O O O O O O O O O O Si O Si Si O O Si O O O O O O O O Si O O O O Hf Hf O O O O O O O O Hf Hf O O Hf O O O Hf O O O O Hf Hf O O O O Hf O Hf O O O Hf O Hf Hf O O O O O Hf Hf Hf O O O Hf Hf O O Hf O Hf O O O Hf O Hf O O O O Hf O Hf O Sr O Sr O Rb Sr Sr O Rb Rb O Rb O Rb O Sr O O O Sr Rb", "tags": "011011110011110001000010000011011101011110111101000011001110011110001010212112212221211212111111112222111222212212111221122122111222221121122211111111111111111111111", "positions_angstrom": [[9.99, 1.163, 5.561], [6.596, 1.111, 11.064], [4.415, 7.962, 13.926], [6.334, 0.602, 7.351], [10.174, 8.187, 9.498], [7.581, 5.412, 12.557], [8.316, 4.01, 12.057], [2.556, 0.18, 11.947], [8.33, 4.993, 8.053], [7.31, 4.896, 9.317], [10.422, 1.695, 9.432], [4.097, 8.87, 9.853], [8.415, 9.702, 10.833], [0.476, 2.858, 10.365], [10.016, 8.405, 7.941], [2.273, 7.023, 7.171], [2.165, 5.665, 6.273], [7.522, 6.757, 11.665], [5.89, 4.426, 8.637], [10.462, 2.546, 6.35], [2.137, 4.033, 8.342], [7.879, 7.685, 6.127], [3.696, 3.67, 11.82], [8.198, 4.75, 6.436], [9.816, 9.944, 7.441], [5.176, 10.099, 6.799], [4.969, 8.501, 7.021], [7.59, 0.715, 6.332], [5.02, 0.738, 11.36], [7.115, 6.327, 10.131], [8.616, 7.689, 7.565], [4.606, 10.407, 10.036], [0.756, 4.024, 11.384], [9.633, 8.63, 10.932], [2.608, 6.528, 8.696], [1.238, 5.355, 10.556], [9.007, 10.452, 6.116], [9.946, 4.382, 12.215], [3.653, 4.547, 10.414], [7.7, 0.466, 10.092], [4.334, 2.184, 11.637], [3.49, 7.952, 6.576], [5.115, 8.52, 12.622], [9.035, 7.366, 11.716], [8.87, 1.496, 9.772], [8.793, 9.194, 15.851], [8.546, 9.016, 5.364], [8.022, 2.83, 13.023], [6.987, 0.029, 8.716], [0.841, 7.789, 7.22], [8.214, 6.169, 5.594], [1.482, 3.083, 5.989], [4.339, 8.028, 11.243], [1.648, 5.552, 16.265], [6.249, 7.796, 6.283], [5.566, 3.624, 7.238], [2.454, 5.129, 9.484], [6.608, 7.891, 12.374], [0.796, 0.4, 9.769], [2.477, 4.132, 6.757], [10.492, 2.224, 7.933], [7.917, 3.917, 10.457], [5.192, 10.176, 12.622], [2.48, 9.013, 9.789], [4.349, 4.506, 12.977], [5.664, 2.043, 7.551], [4.088, 3.887, 6.61], [4.992, 8.235, 8.61], [1.661, 10.016, 10.848], [6.736, 4.058, 6.19], [2.059, 3.587, 12.276], [9.41, 3.754, 6.006], [3.561, 1.368, 23.007], [8.891, 1.466, 20.688], [2.148, 6.624, 23.492], [6.436, 1.47, 19.329], [2.313, 9.97, 21.446], [8.769, 3.126, 24.972], [8.771, 10.122, 24.973], [7.491, 6.347, 21.349], [1.033, 1.375, 23.207], [6.284, 4.876, 23.207], [0.711, 10.125, 25.019], [8.863, 4.994, 20.687], [10.065, 1.374, 24.599], [2.946, 9.968, 16.577], [4.783, 6.59, 21.114], [2.149, 10.124, 23.492], [5.657, 6.089, 17.168], [8.77, 6.626, 24.974], [0.392, 5.504, 17.324], [3.595, 4.821, 20.855], [9.249, 3.209, 19.691], [4.18, 2.674, 20.617], [5.124, 4.774, 19.396], [4.969, 3.221, 16.902], [3.76, 8.41, 20.834], [4.158, 4.854, 17.584], [8.812, 8.369, 23.015], [3.519, 10.122, 24.965], [8.813, 1.37, 23.016], [0.71, 3.125, 25.02], [1.578, 9.946, 17.935], [2.429, 1.098, 18.899], [1.46, 6.704, 19.028], [6.285, 1.377, 23.207], [3.559, 4.872, 23.009], [1.031, 4.874, 23.204], [4.812, 8.374, 24.594], [2.308, 6.646, 21.104], [7.401, 10.125, 23.5], [2.147, 3.125, 23.492], [7.438, 10.486, 21.337], [5.958, 3.125, 25.02], [7.721, 8.055, 19.226], [0.439, 8.234, 17.958], [2.56, 4.892, 19.077], [4.812, 1.373, 24.592], [10.065, 4.874, 24.598], [8.649, 10.729, 17.04], [1.996, 3.338, 21.409], [1.034, 8.374, 23.206], [6.286, 8.376, 23.209], [6.301, 6.548, 19.693], [4.812, 4.874, 24.593], [5.959, 6.624, 25.021], [2.778, 6.528, 17.02], [6.709, 9.733, 19.418], [8.689, 10.69, 19.082], [7.399, 3.126, 23.499], [3.517, 3.122, 24.963], [3.519, 6.626, 24.964], [0.712, 6.623, 25.019], [10.064, 8.374, 24.598], [2.538, 8.488, 19.233], [2.337, 1.387, 20.872], [3.561, 8.37, 23.008], [4.864, 10.277, 20.681], [0.329, 1.22, 20.572], [8.81, 4.873, 23.016], [7.4, 6.625, 23.501], [5.959, 10.127, 25.02], [5.702, 1.574, 21.135], [8.172, 1.951, 16.282], [0.823, 3.089, 18.443], [0.209, 11.159, 17.088], [4.565, 1.119, 17.77], [7.362, 2.936, 21.415], [10.086, 8.774, 20.81], [4.736, 8.23, 16.632], [2.814, 6.348, 13.062], [10.354, 6.066, 20.042], [3.072, 1.524, 14.42], [0.711, 8.869, 14.734], [6.498, 10.061, 17.425], [10.168, 3.213, 14.882], [2.372, 4.085, 16.336], [7.777, 0.245, 13.699], [0.463, 9.165, 11.687], [8.895, 7.141, 17.376], [1.274, 6.066, 14.794], [7.862, 5.376, 18.994], [5.183, 8.256, 19.232], [7.175, 3.347, 18.066], [6.334, 4.245, 14.751]]}, "run_times": ["melt and quench of 2 cells with the learned potential PET-MAD, 64 runs (165 atoms): 2,137 to 5,387 s each on 4 vCPUs (AMD EPYC, Intel Xeon).", "r²SCAN relaxation, 121 runs (165 atoms): 129 to 1,321 s each on 16 vCPUs (AMD EPYC, Intel Xeon).", "HSE06 single point, 4 runs (165 atoms): 450 to 978 s each on 16 vCPUs (AMD EPYC, Intel Xeon)."]}